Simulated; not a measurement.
{"formula": "Ca4Bi2O", "space_group": "I4/mmm", "property": "Seebeck coefficient against doping and temperature", "of": {"carriers": "electrons"}, "method": {"name": "Boltzmann equation at a constant relaxation time, on r²SCAN's bands with spin–orbit coupling and without rVV10", "program": "The DFT code and BoltzTraP2 26.3.1", "known_error": "In our tests on 18 doped crystals with gaps under 1 eV in r²SCAN, it missed 76 measured coefficients by 24 μV/K in the median, and nine in ten by under 100. Our checks add no k-points between the lines that a note describes, so a value can occasionally be off by several times what they show, above all where many bands cross near an edge, as in a supercell."}, "notes": ["Each mass is that of one parabolic band with as many electrons and the same conductivity or Seebeck coefficient. Those are of the electrons alone, and count the undoped crystal's own among them.", "The values without an axis are for grains of all orientations side by side.", "While one sign of carrier conducts, the coefficient depends on how the relaxation time changes with energy, and not on its length. The second set of values has scattering in proportion to the density of states, which in doped crystals missed measurements by more, nearly always falling short, and sometimes had the wrong sign.", "Doping only moves the Fermi level in the static crystal's bands, which is crude at 10²¹ per cm³. Phonon drag and polarons are left out, and whether the crystal can be so doped or so heated isn't calculated.", "The remaining notes are on the crystal's structure and ground state.", "Without spin–orbit coupling, the gap in r²SCAN+rVV10 of a compound of Pb, Bi or Po can be far wider than the real one, as it is in PbTe and Bi₂Te₃.", "With spin–orbit coupling a gap in r²SCAN+rVV10 is usually too narrow, so it needn't be nearer the real one than the gap without."], "caution": "Some of these results are doubtful; see the notes after them.", "structure": {"cell": {"a": 4.714, "c": 16.432}, "sites": [["Ca", "4c", 0, 0.5, 0], ["Ca", "4e", 0, 0, 0.1632], ["Bi", "4e", 0, 0, 0.3594], ["O", "2a", 0, 0, 0]], "relaxed_in": "r²SCAN+rVV10", "starting_structure": "a calculated one from the Open Quantum Materials Database"}, "values": {"net_doping_per_cm3": [1e+18, 1e+19, 1e+20, 1e+21], "seebeck_coefficient_microvolt_per_K": {"300 K": [-341, -160, -53, null], "600 K": [-441, -251, -106, null], "900 K": [-325, -317, -158, null]}, "seebeck_coefficient_with_scattering_by_density_of_states_microvolt_per_K": {"300 K": [-288, -111, -16, null], "600 K": [-375, -185, -42, null], "900 K": [-304, -236, -72, null]}, "seebeck_coefficient_by_axis_microvolt_per_K": {"a": {"300 K": [-340, -159, -52, null], "600 K": [-440, -250, -105, null], "900 K": [-349, -316, -158, null]}, "c": {"300 K": [-353, -172, -61, null], "600 K": [-455, -267, -113, null], "900 K": [-145, -324, -162, null]}}, "conductivity_over_relaxation_time_1e18_per_ohm_m_s": {"300 K": [0.11, 1.0, 7.8, null], "600 K": [0.094, 0.91, 7.4, null], "900 K": [0.11, 0.79, 6.8, null]}, "conductivity_over_relaxation_time_by_axis_1e18_per_ohm_m_s": {"a": {"300 K": [0.15, 1.4, 10, null], "600 K": [0.13, 1.2, 9.9, null], "900 K": [0.15, 1.1, 9.1, null]}, "c": {"300 K": [0.026, 0.26, 2.4, null], "600 K": [0.025, 0.25, 2.3, null], "900 K": [0.04, 0.23, 2.1, null]}}, "undoped_seebeck_coefficient_microvolt_per_K": {"300 K": -46, "600 K": -2, "900 K": 10}, "undoped_seebeck_coefficient_with_scattering_by_density_of_states_microvolt_per_K": {"300 K": -198, "600 K": -123, "900 K": -70}, "undoped_seebeck_coefficient_by_axis_microvolt_per_K": {"a": {"300 K": -151, "600 K": -70, "900 K": -42}, "c": {"300 K": 586, "600 K": 355, "900 K": 268}}, "undoped_conductivity_over_relaxation_time_1e18_per_ohm_m_s": {"300 K": 3.2e-06, "600 K": 0.0053, "900 K": 0.081}, "undoped_conductivity_over_relaxation_time_by_axis_1e18_per_ohm_m_s": {"a": {"300 K": 4.1e-06, "600 K": 0.0066, "900 K": 0.1}, "c": {"300 K": 1.4e-06, "600 K": 0.0026, "900 K": 0.041}}, "undoped_carriers_of_each_sign_per_cm3": {"300 K": 15000000000000.0, "600 K": 2.9e+16, "900 K": 5e+17}, "fermi_level_above_the_conduction_band_bottom_eV": {"300 K": [-0.04, 0.04, 0.2, null], "600 K": [-0.14, -0.01, 0.19, null], "900 K": [-0.25, -0.08, 0.15, null]}, "conductivity_mass_in_electron_masses": {"300 K": [0.26, 0.27, 0.36, null], "600 K": [0.3, 0.31, 0.38, null], "900 K": [0.35, 0.36, 0.42, null]}, "seebeck_mass_in_electron_masses": {"300 K": [0.3, 0.31, 0.39, null], "600 K": [0.34, 0.34, 0.42, null], "900 K": [0.39, 0.4, 0.47, null]}, "highest_power_factor_over_relaxation_time_1e10_W_per_m_K2_s": {"300 K": 3.6, "600 K": 14, "900 K": 29}, "doping_at_that_power_factor_per_cm3": {"300 K": 7e+20, "600 K": 8e+20, "900 K": 9e+20}, "seebeck_coefficient_at_that_power_factor_microvolt_per_K": {"300 K": -33, "600 K": -63, "900 K": -87}, "with_a_coefficient_of_at_least_100_microvolt_per_K": {"highest_power_factor_over_relaxation_time_1e10_W_per_m_K2_s": {"300 K": 2.7, "600 K": 8.4, "900 K": 24}, "doping_at_that_power_factor_per_cm3": {"300 K": 1e+19, "600 K": 1e+20, "900 K": 5e+20}, "seebeck_coefficient_at_that_power_factor_microvolt_per_K": {"300 K": -140, "600 K": -101, "900 K": -100}}, "gap_of_these_bands_eV": 0.65}, "ground_state": {"method": "r²SCAN+rVV10", "program": "dft", "energy_above_hull_meV_per_atom": 0, "magnetic_order": "none"}, "notes_on_the_results": {"notes": ["The undoped crystal's own electrons and holes change the coefficient by 10 μV/K or more up to 10¹⁸ per cm³ at 900 K, and the second set's often at heavier doping and lower temperature too. Those values hang on the gap, and on giving electrons and holes the same relaxation time. r²SCAN usually makes a gap too narrow. HSE06 gives these bands a gap of 0.87 eV.", "The bands have a gap of 0.65 eV, against a gap of 1.17 eV without spin–orbit coupling.", "Within 0.3 eV of their bottom, the conduction bands have minima at the zone-boundary point k = (0, 0, 1) (one valley). Here k is in the reciprocal axes of the conventional cell. Valleys with a barrier of under 15 meV between them count as one. Where two bands cross, the interpolation can make the crossing look like a valley.", "The sums count the calculated bands' states within 1.2 eV of the band edges, with BoltzTraP2's limit on the Fermi function's argument (fd._FD_XMAX) set to 60. For the second set, our script finds the mean squared velocity at each energy in bins of 0.005 meV, on up to eight randomly shifted k-meshes.", "BoltzTraP2 interpolated the bands from 269 k-points that symmetry leaves distinct, and misses further points near the edges by about 1 meV. The crystal's lattice planes lie up to 8.2 Å apart, so each k-point near a band edge was put on a line of 12 across the zone, at right angles to those planes. As a check, the sums were repeated with lines of half as many, and with a Fourier series that is smoother from one line to the next, each time with other random shifts. That changes the given tables of Seebeck coefficients and conductivities by 5% or less, with a coefficient's size taken as at least 86 μV/K and at most 500.", "The undoped values hang on the gap, and the coefficient above all on the assumption that electrons and holes have the same relaxation time. At 900 K the two sets disagree even in its sign, so the bands alone don't settle it. At 300 and 600 K they hold only for a perfect crystal, since a real one's defects can outnumber so few carriers.", "A null Seebeck coefficient at one doping is where the Fermi level would lie over 0.5 eV beyond the gap, which wasn't calculated.", "The highest power factor is sought among the dopings of 10¹⁷ to 10²¹ per cm³ that give the coefficient the carriers' own sign, and leave the Fermi level within 0.5 eV of the gap. At 300, 600 and 900 K it is still rising at one of those limits. At 300, 600 and 900 K its coefficient is under 100 μV/K in size, so the carriers' own conduction of heat would leave a poor thermoelectric.", "The remaining notes are on the crystal's structure and ground state.", "The crystal's relaxation began in space group I4mm with 7 atoms in the primitive cell, and ended within 0.03 Å of the higher symmetry of space group I4/mmm."]}, "run_times": {"this_property": ["r²SCAN single point, 2 runs (7 atoms): 4 s (75 k-points) and 6 s (243 k-points) on 4 vCPUs (AMD EPYC).", "r²SCAN single point with band energies, 3 runs (7 atoms, 75 k-points): from 5 s (bands at 12 k-points) to 10 s (bands at 6 k-points) on 4 vCPUs (AMD EPYC), summing to 23 s.", "r²SCAN+SOC single point with band energies, 4 runs (7 atoms, 75 k-points): from 10 s (bands at 23 k-points) to 18 s (bands at 47 k-points) on 16 vCPUs (AMD EPYC), summing to 57 s.", "r²SCAN+SOC single point with band energies (7 atoms, 75 k-points, bands at 155 k-points): 3.8 min on 4 vCPUs (Intel Xeon).", "BoltzTraP2, band interpolation and Boltzmann transport, 3 runs (7 atoms, 9 bands): from 18 s (269 irreducible k-points) to 20 s (222 irreducible k-points) on 4 vCPUs (AMD EPYC), summing to 56 s.", "BoltzTraP2, band interpolation and search for valleys (7 atoms, 9 bands, 120 irreducible k-points): 6 s on 4 vCPUs (Intel Xeon).", "Together these used 37 vCPU-minutes."]}}